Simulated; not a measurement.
{"formula": "Zn9Ga2Al", "space_group": "P4/mmm", "property": "relaxed structure and formation energy", "method": {"name": "r²SCAN", "program": "dft", "known_error": "On alloys and other crystals with few anions or none in our tests, it missed measured formation enthalpies by 0.05 eV per atom and volumes by 1.5% on average. Its competing phases and elements may have used any of our builds. Put on one zero, their energies agreed within 0.13 meV per atom in nine of ten, but about one magnetic run in fifty ended in another state."}, "notes": ["A learned potential took the relaxation's first steps, and DFT finished it. No distortion of lower symmetry was looked for, except any that an order of spins or orbitals brings, so the crystal may be unstable against one.", "The hull is built from a list of measured and predicted phases of these elements, in the same method. Most of those were relaxed by a learned potential and then loosely by DFT, which in a few left the potential's cell as it was.", "The states at the Fermi level are averaged over about 0.1 eV.", "A label such as Zn1 counts that element's sites, in the structure's order.", "The formation energy is relative to hcp Zn, α-Ga and fcc Al.", "Our list of phases has no other structure of this formula, so none was compared."], "caution": "Some of these results are doubtful; see the notes after them.", "values": {"formation_energy_eV_per_atom": 0.056, "energy_above_hull_meV_per_atom": 56, "cohesive_energy_eV_per_atom": 1.82, "band_gap_eV": 0.0, "states_at_fermi_level_per_eV_per_atom": 0.3, "unenhanced_sommerfeld_coefficient_mJ_per_K2_per_mol_of_atoms": 0.7, "density_g_per_cm3": 6.97, "volume_Å3_per_atom": 14.99, "magnetic_order": "none", "dimensions_of_bonding": 3, "is_polar": false, "nearest_neighbours_Å": {"Zn–Al": 2.75, "Zn–Zn": 2.75, "Zn–Ga": 2.77}, "neighbours": {"Zn1": "8 Zn at 2.75 Å and 4 Al at 2.77 Å [cuboctahedron]", "Zn2": "8 Zn at 2.77 Å and 4 Ga at 2.77 Å [cuboctahedron]", "Zn3": "4 Ga at 2.77 Å and 8 Zn (4 at 2.77 and 4 at 2.78 Å) [cuboctahedron]", "Zn4": "8 Zn (2 at 2.75, 4 at 2.77 and 2 at 2.78 Å), 2 Al at 2.75 Å and 2 Ga at 2.78 Å [cuboctahedron]", "Ga": "12 Zn (8 at 2.77 and 4 at 2.78 Å) [cuboctahedron]", "Al": "12 Zn (8 at 2.75 and 4 at 2.77 Å) [cuboctahedron]"}, "shortest_distances_of_other_pairs_Å": {"Ga–Ga": 3.91, "Al–Al": 3.91, "Ga–Al": 3.91}, "lowest_mixture_of_other_formulas": [{"formula": "Zn", "share_of_atoms": 0.75}, {"formula": "Ga", "share_of_atoms": 0.167}, {"formula": "Al", "share_of_atoms": 0.083}], "energy_above_that_mixture_meV_per_atom": 56}, "structure": {"cell": {"a": 3.911, "c": 11.758}, "sites": [["Zn", "1a", 0, 0, 0], ["Zn", "2e", 0, 0.5, 0.5], ["Zn", "2g", 0, 0, 0.3327], ["Zn", "4i", 0, 0.5, 0.1649], ["Ga", "2h", 0.5, 0.5, 0.3327], ["Al", "1c", 0.5, 0.5, 0]], "relaxed_in": "r²SCAN", "before_relaxation": {"source": "a calculated one from the Alexandria database", "space_group": "P4/mmm", "cell": {"a": 3.983, "c": 11.916}, "sites": [["Zn", "1a", 0, 0, 0], ["Zn", "2e", 0, 0.5, 0.5], ["Zn", "2g", 0, 0, 0.332], ["Zn", "4i", 0, 0.5, 0.1643], ["Ga", "2h", 0.5, 0.5, 0.3321], ["Al", "1c", 0.5, 0.5, 0]]}}, "notes_on_the_results": {"notes": ["In a separate calculation of its elastic constants at 0 K, a strain lowered the structure's energy, so it came out mechanically unstable. These values are for it undistorted.", "No lower state came from starting with parallel spins."]}, "run_times": {"relaxation_and_ground_state": ["The learned potential PET-MAD, first guess at the structure, which DFT may not use (12 atoms): 20 s on 4 vCPUs (AMD EPYC).", "r²SCAN single point, 5 runs (12 atoms): from 9 s (243 k-points, light settings) to 17 s (486 k-points) on 4 vCPUs (AMD EPYC), summing to 70 s.", "r²SCAN relaxation, 2 runs (12 atoms, 5 steps): 8 s (196 k-points) and 12 s (486 k-points) on 16 vCPUs (AMD EPYC).", "r²SCAN single point with band energies (12 atoms, 256 k-points, bands at 126 k-points): 20 s on 16 vCPUs (AMD EPYC).", "Together these used 17 vCPU-minutes."]}}